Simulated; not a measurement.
{"material": "amorphous Al₀.₅Ti₀.₅O₁.₅N₀.₁₇ on monolayer WSe₂", "family": "amorphous insulators on monolayer channels", "design": {"channel": "WSe2", "host": "Al", "guest": "Ti", "share": 0.5, "nitrogen": 0.1}, "what": "one periodic stack of amorphous Al₀.₅Ti₀.₅O₁.₅N₀.₁₇ and monolayer WSe₂, with two interfaces", "formula": "Al25Ti25W12H8N9O78Se24", "method": "A stack is periodic, with one perfect trigonal prismatic sheet of 12 formula units between the two faces of a film of the insulator. The film was melted and quenched alone by the learned potential PET-MAD, with every mass set to 25 u, and four hydrogens on each face, which extra anions balance (two H₂O in an oxide). Restraints kept it within 21 Å, the anions apart, and each hydrogen on an anion near its face. That potential, with D3's dispersion, laid the sheet on the film and set the stack's height. Then r²SCAN+rVV10 relaxed its atoms for up to about eight steps at Γ, and r²SCAN at one other k-point lined up the sheet and the film's middle by the potentials at their atoms. The insulator's edges are medians over 6 cells of the glass alone, which PET-MAD quenched and r²SCAN relaxed. They are from PBE0 with 1/ε∞ of exact exchange, in one snapshot of PET-MAD's zero-point and 300 K vibrations. The sheet is cut from the 2H crystal, as r²SCAN+rVV10 relaxes that. Its edges are the free sheet's in HSE06, each moved as spin–orbit coupling moves r²SCAN's. The code is our DFT code, but for the crystal, the spin–orbit shifts and the glass's ε∞, which are VASP's.", "check_against_measurements": {"summary": "This method failed its check, against 20 barriers for holes by photoemission on MoS₂ and WS₂ of one or more layers. A change of insulator was 1.31 eV off (root mean square), where 0.5 was allowed and predicting no change gives 1.28. The values were 1.0 eV off, and the worst, one each of TiO₂ and ZnO, 2.5 eV. Three changes of channel on silica were 0.95 eV off, against 0.57. Six conduction edges by internal photoemission were from 0.4 eV too low to 1.4 eV too high. These figures are from before hydrogen was tethered to the anions in the melt. The channel's gap, which the barrier for electrons subtracts, is unchecked, as are the density, the permittivity and the bonds.", "properties": {}}, "caveats": ["The barriers rest on the dipoles of the film's faces, which the potential and the assumed amount of hydrogen set, and the standard errors leave that out. The potential feels no long-range field, and nothing keeps a film unpolarised. So a stack's barriers are for the film's middle, between faces whose own can differ by 2 eV. An insulator that is grown on a sheet may meet it quite differently, and its screening of the sheet's gap isn't included.", "A stack has a gap if r²SCAN gives it over 0.3 eV at its one k-point. The others are averaged in, and the mean is unsound if they are the majority.", "By our own rule, a cell is partly crystallised if its cations' strongest Bragg peak is over half a perfect crystal's. Glassy ones have 0.15 to 0.4 of it, and some lie between.", "The hybrid's gaps of these glasses can miss those of real films by about 2 eV either way. Silica's is 9.9 eV against a measured 8.9 (Afanas'ev and Stesmans, 2000).", "The quick quench leaves defects in some films, such as molecules of water, or silicon with under four anions."], "this_stack": {"electron_barrier_ev": -0.165, "hole_barrier_ev": 3.285, "r2scan_gap_at_one_k_point_ev": 0.899}, "mean_of_all_stacks": {"electron_barrier_ev": 0.276, "hole_barrier_ev": 2.832, "percent_with_a_gap": 100.0}, "partly_crystallised": false, "strongest_bragg_peak_of_the_cations": 0.306, "closest_pair_across_without_hydrogen": {"atoms": "Se–O", "angstrom": 2.83}, "hydrogens_on_no_anion": 0, "oxygens_with_two_or_more_hydrogens": 0, "quench_ps": 14.4, "structure_from_learned_potential": {"lattice_angstrom": [[11.424, 0.0, 0.0], [-5.712, 9.894, 0.0], [0.0, 0.0, 24.134]], "sites_fractional": [["W", 0.2018, 0.6903, 0.0728], ["Se", 0.8689, 0.3571, 0.0036], ["Se", 0.8691, 0.357, 0.1419], ["W", 0.3687, 0.0248, 0.0727], ["Se", 0.0361, 0.6909, 0.0037], ["Se", 0.036, 0.6912, 0.1419], ["W", 0.2031, 0.1913, 0.072], ["Se", 0.8697, 0.8582, 0.0037], ["Se", 0.8695, 0.8581, 0.1415], ["W", 0.3699, 0.5264, 0.0711], ["Se", 0.0359, 0.1914, 0.0039], ["Se", 0.0371, 0.1916, 0.1414], ["W", 0.5362, 0.8574, 0.0727], ["Se", 0.2016, 0.5247, 0.0031], ["Se", 0.2031, 0.524, 0.1412], ["W", 0.537, 0.3583, 0.0716], ["Se", 0.2024, 0.0237, 0.0036], ["Se", 0.2026, 0.0259, 0.1414], ["W", 0.7028, 0.6919, 0.0725], ["Se", 0.3695, 0.3582, 0.0027], ["Se", 0.3709, 0.3608, 0.1386], ["W", 0.8689, 0.0246, 0.0728], ["Se", 0.5373, 0.6923, 0.0027], ["Se", 0.5352, 0.6904, 0.1412], ["W", 0.7024, 0.1909, 0.0727], ["Se", 0.3693, 0.858, 0.0047], ["Se", 0.3687, 0.8578, 0.1416], ["W", 0.8707, 0.524, 0.073], ["Se", 0.536, 0.1904, 0.0032], ["Se", 0.5353, 0.1921, 0.1413], ["W", 0.0364, 0.8578, 0.0728], ["Se", 0.7066, 0.5261, 0.0046], ["Se", 0.7025, 0.5243, 0.1413], ["W", 0.0355, 0.358, 0.0725], ["Se", 0.7023, 0.0241, 0.0037], ["Se", 0.7023, 0.0243, 0.1418], ["Al", 0.43, 0.0141, 0.3311], ["Ti", 0.35, 0.6531, 0.7133], ["Ti", 0.3186, 0.9682, 0.7056], ["N", 0.7676, 0.042, 0.4826], ["N", 0.588, 0.5063, 0.8825], ["Ti", 0.3856, 0.6623, 0.4345], ["O", 0.9571, 0.9705, 0.6955], ["O", 0.2956, 0.5878, 0.3714], ["O", 0.6969, 0.1761, 0.5803], ["Ti", 0.8385, 0.468, 0.4464], ["N", 0.3548, 0.6741, 0.6249], ["Ti", 0.975, 0.3202, 0.8295], ["O", 0.792, 0.2553, 0.8287], ["N", 0.8917, 0.1022, 0.8699], ["Ti", 0.5744, 0.2332, 0.4414], ["Al", 0.1259, 0.6967, 0.7478], ["O", 0.2537, 0.6527, 0.7793], ["O", 0.1455, 0.3257, 0.3108], ["O", 0.8967, 0.8933, 0.4257], ["O", 0.4956, 0.5947, 0.4364], ["O", 0.1891, 0.4926, 0.6863], ["O", 0.8536, 0.7325, 0.8253], ["O", 0.2083, 0.0007, 0.4461], ["O", 0.1517, 0.9467, 0.6635], ["O", 0.4998, 0.3418, 0.4273], ["O", 0.1308, 0.4777, 0.5838], ["O", 0.5373, 0.9075, 0.5689], ["Ti", 0.3922, 0.9324, 0.8245], ["O", 0.2993, 0.2599, 0.2407], ["Al", 0.8071, 0.6404, 0.7607], ["O", 0.1438, 0.7127, 0.5681], ["O", 0.0867, 0.9919, 0.8196], ["O", 0.9546, 0.286, 0.6854], ["Ti", 0.9205, 0.1632, 0.5241], ["Al", 0.1275, 0.6985, 0.3816], ["O", 0.0189, 0.5344, 0.4259], ["O", 0.6844, 0.5238, 0.5685], ["Al", 0.2774, 0.1222, 0.8187], ["N", 0.9221, 0.5335, 0.5252], ["O", 0.483, 0.0766, 0.3985], ["Ti", 0.7913, 0.1847, 0.6489], ["Ti", 0.1485, 0.9461, 0.3241], ["O", 0.3579, 0.3059, 0.8043], ["Al", 0.7041, 0.0251, 0.3084], ["O", 0.4764, 0.8471, 0.446], ["O", 0.6232, 0.5654, 0.7817], ["Al", 0.9771, 0.8273, 0.6763], ["O", 0.5831, 0.0037, 0.8373], ["O", 0.5543, 0.015, 0.2919], ["N", 0.4717, 0.0553, 0.5012], ["Ti", 0.6231, 0.4428, 0.3621], ["Al", 0.534, 0.4039, 0.8214], ["Al", 0.1642, 0.6162, 0.8448], ["O", 0.25, 0.3517, 0.4217], ["Ti", 0.1155, 0.3407, 0.6459], ["N", 0.7086, 0.3447, 0.3917], ["O", 0.2804, 0.8732, 0.362], ["O", 0.2616, 0.7758, 0.6921], ["Al", 0.6885, 0.6749, 0.8551], ["Al", 0.4136, 0.4215, 0.4527], ["O", 0.2027, 0.1681, 0.8855], ["Al", 0.4025, 0.2738, 0.2949], ["O", 0.0283, 0.7865, 0.3726], ["O", 0.5745, 0.2806, 0.8028], ["O", 0.2812, 0.5768, 0.4985], ["Ti", 0.1685, 0.6316, 0.6297], ["Al", 0.9854, 0.7081, 0.5562], ["Al", 0.863, 0.7423, 0.3918], ["O", 0.0904, 0.6262, 0.3153], ["O", 0.2973, 0.3897, 0.6122], ["Ti", 0.6416, 0.1771, 0.7863], ["Al", 0.0089, 0.1624, 0.3176], ["Al", 0.1385, 0.0771, 0.6999], ["O", 0.6646, 0.8075, 0.8681], ["O", 0.119, 0.8461, 0.2634], ["O", 0.5284, 0.6365, 0.5796], ["O", 0.4188, 0.0239, 0.6428], ["Ti", 0.3346, 0.5377, 0.5692], ["Ti", 0.3258, 0.9398, 0.4442], ["O", 0.9987, 0.4298, 0.7719], ["O", 0.0872, 0.4568, 0.8756], ["O", 0.7226, 0.2254, 0.715], ["Ti", 0.5087, 0.1017, 0.5796], ["O", 0.4228, 0.4128, 0.3385], ["O", 0.7957, 0.4889, 0.7435], ["Ti", 0.7166, 0.6597, 0.622], ["O", 0.1007, 0.258, 0.8021], ["O", 0.7374, 0.825, 0.6161], ["Al", 0.0375, 0.817, 0.8112], ["Ti", 0.7611, 0.9023, 0.7049], ["O", 0.7055, 0.9321, 0.3636], ["O", 0.9066, 0.7127, 0.6201], ["Al", 0.5511, 0.5918, 0.7208], ["Al", 0.0448, 0.9617, 0.4724], ["O", 0.3038, 0.7654, 0.876], ["O", 0.8272, 0.3901, 0.6324], ["Al", 0.8219, 0.9986, 0.4159], ["O", 0.7306, 0.6487, 0.341], ["O", 0.9976, 0.8399, 0.5206], ["Al", 0.0484, 0.1136, 0.8477], ["O", 0.1754, 0.2456, 0.6975], ["O", 0.0497, 0.6667, 0.8234], ["Ti", 0.888, 0.4212, 0.7134], ["Ti", 0.0942, 0.5653, 0.5015], ["O", 0.3633, 0.0534, 0.8558], ["O", 0.4655, 0.0175, 0.7541], ["O", 0.7654, 0.7191, 0.7035], ["Al", 0.2524, 0.3403, 0.7607], ["O", 0.275, 0.0986, 0.7426], ["O", 0.4058, 0.4118, 0.5238], ["O", 0.0328, 0.5889, 0.6863], ["Ti", 0.5816, 0.9672, 0.4985], ["O", 0.8616, 0.1183, 0.2809], ["Al", 0.2796, 0.4295, 0.3521], ["O", 0.79, 0.5907, 0.4297], ["O", 0.9469, 0.19, 0.5975], ["O", 0.7118, 0.3198, 0.4951], ["Al", 0.0842, 0.2547, 0.4414], ["O", 0.7079, 0.0038, 0.6619], ["O", 0.223, 0.8688, 0.781], ["O", 0.5827, 0.3502, 0.2998], ["O", 0.7671, 0.963, 0.771], ["O", 0.9659, 0.1554, 0.3909], ["O", 0.5654, 0.5094, 0.6607], ["O", 0.2072, 0.7453, 0.4531], ["O", 0.9906, 0.7559, 0.7397], ["O", 0.0487, 0.1192, 0.4909], ["N", 0.5276, 0.2738, 0.5857], ["O", 0.0142, 0.3279, 0.487], ["O", 0.3395, 0.0984, 0.3125], ["N", 0.5456, 0.7501, 0.7024], ["Ti", 0.5495, 0.7922, 0.6198], ["O", 0.0639, 0.0386, 0.318], ["O", 0.3776, 0.5078, 0.7432], ["Ti", 0.7367, 0.3842, 0.5706], ["Al", 0.7206, 0.9667, 0.8417], ["Ti", 0.4894, 0.4094, 0.5895], ["H", 0.11, 0.5548, 0.3065], ["H", 0.6965, 0.6868, 0.3144], ["H", 0.241, 0.2955, 0.2509], ["H", 0.109, 0.7564, 0.2733], ["H", 0.2555, 0.2601, 0.8982], ["H", 0.3169, 0.7853, 0.9154], ["H", 0.572, 0.4755, 0.9222], ["H", 0.8837, 0.1118, 0.9115]]}, "structure_after_r2scan": {"lattice_angstrom": [[11.424, 0.0, 0.0], [-5.712, 9.894, 0.0], [0.0, 0.0, 24.134]], "sites_fractional": [["W", 0.245, 0.7089, 0.0737], ["Se", 0.9114, 0.3755, 0.0043], ["Se", 0.912, 0.3757, 0.1433], ["W", 0.4118, 0.0435, 0.0737], ["Se", 0.0789, 0.7096, 0.0043], ["Se", 0.0793, 0.7092, 0.143], ["W", 0.245, 0.2087, 0.0737], ["Se", 0.9128, 0.8767, 0.0044], ["Se", 0.9125, 0.8766, 0.1431], ["W", 0.4127, 0.5438, 0.073], ["Se", 0.078, 0.2097, 0.0048], ["Se", 0.0782, 0.2091, 0.1426], ["W", 0.5787, 0.8753, 0.0738], ["Se", 0.245, 0.5426, 0.0041], ["Se", 0.2458, 0.5425, 0.1428], ["W", 0.5801, 0.3767, 0.0727], ["Se", 0.2453, 0.0422, 0.0044], ["Se", 0.2456, 0.0434, 0.1434], ["W", 0.7459, 0.7101, 0.0736], ["Se", 0.4105, 0.3751, 0.0043], ["Se", 0.4146, 0.3777, 0.1411], ["W", 0.9113, 0.0426, 0.0737], ["Se", 0.5794, 0.7097, 0.004], ["Se", 0.5787, 0.7091, 0.143], ["W", 0.7448, 0.2095, 0.0738], ["Se", 0.4124, 0.8765, 0.005], ["Se", 0.4117, 0.8762, 0.1428], ["W", 0.9132, 0.5426, 0.0739], ["Se", 0.5788, 0.2091, 0.0038], ["Se", 0.5784, 0.2104, 0.1429], ["W", 0.0795, 0.8763, 0.0739], ["Se", 0.7488, 0.5447, 0.0048], ["Se", 0.7457, 0.5427, 0.1427], ["W", 0.0781, 0.3762, 0.0736], ["Se", 0.7442, 0.0425, 0.0049], ["Se", 0.7446, 0.0424, 0.1431], ["Al", 0.4123, 0.0085, 0.3294], ["Ti", 0.3423, 0.6497, 0.7131], ["Ti", 0.311, 0.9641, 0.7064], ["N", 0.7567, 0.043, 0.4822], ["N", 0.5894, 0.5021, 0.8832], ["Ti", 0.3713, 0.6583, 0.4338], ["O", 0.9492, 0.9676, 0.6947], ["O", 0.2808, 0.5844, 0.371], ["O", 0.6834, 0.1749, 0.5801], ["Ti", 0.8207, 0.4682, 0.4475], ["N", 0.3458, 0.6714, 0.6241], ["Ti", 0.9679, 0.3147, 0.8303], ["O", 0.785, 0.2512, 0.8295], ["N", 0.8856, 0.0978, 0.869], ["Ti", 0.5612, 0.2314, 0.439], ["Al", 0.1188, 0.6923, 0.748], ["O", 0.2449, 0.6463, 0.7787], ["O", 0.1265, 0.3231, 0.3121], ["O", 0.8825, 0.8898, 0.4263], ["O", 0.4813, 0.591, 0.4358], ["O", 0.1814, 0.488, 0.6872], ["O", 0.848, 0.7294, 0.8252], ["O", 0.1953, 0.997, 0.4451], ["O", 0.144, 0.9433, 0.6643], ["O", 0.4807, 0.3346, 0.4251], ["O", 0.1219, 0.4681, 0.5858], ["O", 0.5306, 0.9045, 0.5672], ["Ti", 0.3864, 0.9291, 0.8247], ["O", 0.2716, 0.2506, 0.239], ["Al", 0.8004, 0.6374, 0.7609], ["O", 0.1319, 0.703, 0.5677], ["O", 0.0817, 0.9892, 0.8184], ["O", 0.9466, 0.2815, 0.6847], ["Ti", 0.9108, 0.1612, 0.5235], ["Al", 0.112, 0.6933, 0.3811], ["O", 0.0008, 0.5287, 0.4258], ["O", 0.6748, 0.5185, 0.5693], ["Al", 0.2728, 0.1209, 0.8192], ["N", 0.91, 0.5253, 0.5262], ["O", 0.467, 0.0733, 0.3969], ["Ti", 0.782, 0.1809, 0.6474], ["Ti", 0.1296, 0.9393, 0.3251], ["O", 0.3544, 0.304, 0.8041], ["Al", 0.687, 0.0176, 0.3083], ["O", 0.4612, 0.8433, 0.4453], ["O", 0.6167, 0.5624, 0.7822], ["Al", 0.9689, 0.8241, 0.6761], ["O", 0.5765, 0.9999, 0.8368], ["O", 0.537, 0.0065, 0.2918], ["N", 0.4579, 0.0517, 0.5], ["Ti", 0.5988, 0.4307, 0.3564], ["Al", 0.5304, 0.4004, 0.8222], ["Al", 0.1578, 0.6121, 0.8452], ["O", 0.2377, 0.3505, 0.4214], ["Ti", 0.1076, 0.3368, 0.6469], ["N", 0.6943, 0.3475, 0.3898], ["O", 0.2642, 0.8681, 0.3615], ["O", 0.2529, 0.7697, 0.6922], ["Al", 0.6827, 0.6699, 0.8553], ["Al", 0.4006, 0.4182, 0.4526], ["O", 0.1986, 0.1631, 0.8851], ["Al", 0.3764, 0.2626, 0.2917], ["O", 0.0124, 0.78, 0.3745], ["O", 0.5682, 0.2758, 0.8025], ["O", 0.2671, 0.572, 0.4986], ["Ti", 0.158, 0.625, 0.6298], ["Al", 0.9764, 0.7035, 0.5563], ["Al", 0.8478, 0.7359, 0.3942], ["O", 0.0727, 0.6197, 0.3154], ["O", 0.2913, 0.3869, 0.613], ["Ti", 0.6353, 0.1721, 0.7869], ["Al", 0.993, 0.1583, 0.3171], ["Al", 0.1313, 0.0735, 0.7009], ["O", 0.6563, 0.802, 0.8648], ["O", 0.0919, 0.8385, 0.2643], ["O", 0.5198, 0.6328, 0.5802], ["O", 0.4082, 0.0165, 0.642], ["Ti", 0.3242, 0.5324, 0.5689], ["Ti", 0.312, 0.9348, 0.443], ["O", 0.9914, 0.4228, 0.7716], ["O", 0.0798, 0.4522, 0.8753], ["O", 0.7166, 0.2205, 0.7153], ["Ti", 0.495, 0.0983, 0.5792], ["O", 0.4042, 0.4048, 0.3357], ["O", 0.7892, 0.4857, 0.744], ["Ti", 0.7071, 0.6555, 0.6223], ["O", 0.0963, 0.255, 0.8029], ["O", 0.7295, 0.8218, 0.616], ["Al", 0.0302, 0.8134, 0.8113], ["Ti", 0.7529, 0.9008, 0.704], ["O", 0.688, 0.9289, 0.3652], ["O", 0.8979, 0.709, 0.6201], ["Al", 0.5451, 0.5888, 0.7214], ["Al", 0.0323, 0.9573, 0.4717], ["O", 0.2977, 0.7624, 0.8753], ["O", 0.8166, 0.3844, 0.6329], ["Al", 0.809, 0.9957, 0.4154], ["O", 0.7212, 0.635, 0.3416], ["O", 0.9902, 0.8356, 0.5199], ["Al", 0.0432, 0.1097, 0.8485], ["O", 0.1699, 0.2427, 0.6984], ["O", 0.0442, 0.6631, 0.8226], ["Ti", 0.8794, 0.4149, 0.7144], ["Ti", 0.0801, 0.5561, 0.4987], ["O", 0.359, 0.0509, 0.855], ["O", 0.4594, 0.0137, 0.7534], ["O", 0.7574, 0.7163, 0.7038], ["Al", 0.2475, 0.3386, 0.7617], ["O", 0.2706, 0.0959, 0.7426], ["O", 0.3952, 0.4119, 0.5238], ["O", 0.0247, 0.5835, 0.6866], ["Ti", 0.5685, 0.9642, 0.497], ["O", 0.8446, 0.1093, 0.2813], ["Al", 0.2644, 0.4261, 0.3511], ["O", 0.7785, 0.5959, 0.4384], ["O", 0.9316, 0.1833, 0.5969], ["O", 0.6943, 0.318, 0.4941], ["Al", 0.0715, 0.2514, 0.44], ["O", 0.6966, 0.9995, 0.6608], ["O", 0.2171, 0.8654, 0.7803], ["O", 0.5573, 0.3351, 0.2961], ["O", 0.7587, 0.9645, 0.7693], ["O", 0.9511, 0.1519, 0.3908], ["O", 0.5584, 0.5055, 0.6613], ["O", 0.193, 0.7386, 0.452], ["O", 0.9833, 0.7525, 0.7394], ["O", 0.0371, 0.116, 0.4899], ["N", 0.5148, 0.27, 0.5859], ["O", 0.0052, 0.3273, 0.4865], ["O", 0.3192, 0.0902, 0.311], ["N", 0.5381, 0.7461, 0.7014], ["Ti", 0.5404, 0.7886, 0.6193], ["O", 0.0476, 0.0343, 0.3201], ["O", 0.3714, 0.5058, 0.7429], ["Ti", 0.7284, 0.3797, 0.5704], ["Al", 0.7143, 0.9631, 0.841], ["Ti", 0.4798, 0.4075, 0.5897], ["H", 0.082, 0.5435, 0.3054], ["H", 0.715, 0.6704, 0.3061], ["H", 0.2204, 0.2948, 0.2476], ["H", 0.0829, 0.7487, 0.2727], ["H", 0.2504, 0.2524, 0.9006], ["H", 0.3237, 0.7773, 0.9141], ["H", 0.5819, 0.4715, 0.9227], ["H", 0.8762, 0.1067, 0.9107]]}, "definitions": "The barrier for holes is the channel's valence edge less the insulator's, and that for electrons is the insulator's conduction edge less the channel's. By our own rule, the glass's valence edge passes over one filled level for every 20 anions, which in oxides usually puts it 0.2 to 0.7 eV under the highest, and with nitrogen can put it further. Its conduction edge passes over up to as many empty levels that are spread over fewer than ten atoms.", "run_times": ["r²SCAN and HSE06 on the channel in our DFT code, 2 runs (3 to 12 atoms): 24 to 45 s each on 16 vCPUs (AMD EPYC, Intel Xeon).", "melt, quench and vibrations of the glass with PET-MAD, 6 runs (112 atoms): 2,227 to 2,305 s each on 4 vCPUs (AMD EPYC).", "r²SCAN relaxation of the glass in our DFT code, 6 runs (112 atoms): 220 to 938 s each on 16 vCPUs (AMD EPYC).", "levels of the glass in our DFT code, once with HSE06 and twice with dielectric-dependent PBE0, 6 runs (112 atoms): 280 to 652 s each on 16 vCPUs (AMD EPYC).", "melt and quench of the film with PET-MAD, 16 runs (145 atoms): 2,297 to 2,906 s each on 4 vCPUs (AMD EPYC, Intel Xeon).", "relaxation of the sheet on the film with PET-MAD and D3, 16 runs (181 atoms): 449 to 1,106 s each on 4 vCPUs (AMD EPYC, Intel Xeon).", "r²SCAN+rVV10 relaxation of the stack in our DFT code, 16 runs (181 atoms): 94 to 203 s each on 16 vCPUs (AMD EPYC, Intel Xeon)."]}